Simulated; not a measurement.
{"formula": "La12Zn5Sn", "space_group": "Immm", "property": "plasma frequency and Fermi velocity", "method": {"name": "r²SCAN", "program": "The DFT code and BoltzTraP2 26.3.1", "known_error": "In our tests on 28 metals, its plasma frequencies missed the measured ones by 13% in the median and were mostly too high, most of all in the magnets Fe and FeSn, at 1.7 and 2.6 times the measured."}, "notes": ["BoltzTraP2 interpolated the bands from 1166 irreducible k-points. The sums over the Fermi surface are at 300 K, without spin–orbit coupling. The plasma frequency is Drude's, unscreened. All electrons are taken to have one mean free path λ, which isn't calculated. Correlations that make electrons heavier are left out."], "values": {"plasma_frequency_eV": 1.65, "rms_fermi_velocity_1e5_m_per_s": 1.83, "resistivity_times_mean_free_path_1e-16_ohm_m2": 35.9, "lowest_plasma_frequency_eV": 1.57, "highest_plasma_frequency_eV": 1.77, "resistivity_times_mean_free_path_along_best_axis_1e-16_ohm_m2": 31.5, "resistivity_times_mean_free_path_along_worst_axis_1e-16_ohm_m2": 38.9}, "structure": {"cell": {"a": 9.565, "b": 10.064, "c": 11.664}, "sites": [["La", "8l", 0, 0.1997, 0.2131], ["La", "8m", 0.2807, 0, 0.3182], ["La", "8n", 0.2874, 0.1882, 0], ["Zn", "2a", 0, 0, 0], ["Zn", "4g", 0, 0.3718, 0], ["Zn", "4j", 0.5, 0, 0.1228], ["Sn", "2c", 0.5, 0.5, 0]], "relaxed_in": "r²SCAN", "starting_structure": "a calculated one from the Alexandria database"}, "ground_state": {"method": "r²SCAN", "program": "dft", "energy_above_hull_meV_per_atom": 52, "magnetic_order": "none"}, "notes_on_the_results": {"notes": ["The plasma frequency is 1.77 eV along b, 1.62 along a and 1.57 along c, with a root mean square of 1.65. On their own k-mesh, these sums have 0.98 states per eV and atom at the Fermi level.", "The resistivity times λ is 31.5 × 10⁻¹⁶ Ω m² along b, 38.3 along a and 38.9 along c, with a harmonic mean of 35.9."]}, "run_times": {"this_property": ["r²SCAN single point with band energies, 9 runs (18 atoms, 96 k-points): from 31 s (bands at 27 k-points) to 4.2 min (bands at 1,166 k-points) on 16 vCPUs, summing to 15 min.", "BoltzTraP2, band interpolation and Boltzmann transport, 5 runs (18 atoms): from 4 s (14 bands, 27 irreducible k-points) to 15 s (15 bands, 1,166 irreducible k-points) on 4 vCPUs (AMD EPYC), summing to 33 s.", "Together these used 3.9 vCPU-hours."]}}